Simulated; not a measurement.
{"formula": "Ca6Pb2NF", "space_group": "Fm-3m", "property": "band gap", "method": {"name": "HSE06, without phonons or spin–orbit coupling, but for the values that name the coupling", "program": "dft", "known_error": "In our tests on ten halides of Tl or Pb, HSE06 without spin–orbit coupling missed the measured gap by 0.3 eV on average, either way."}, "notes": ["The change that spin–orbit coupling makes to the gap is from HSE06 made self-consistent with it.", "In our tests on five halides of Tl or Pb, HSE06's gap with the coupling was 0.4 to 1.0 eV narrower than the measured one.", "The remaining notes are on the crystal's structure and ground state.", "The ground state's two gaps alone don't show whether spin–orbit coupling has inverted the bands."], "caution": "Some of these results are doubtful; see the notes after them.", "structure": {"cell": {"a": 9.828}, "sites": [["Ca", "24e", 0.2406, 0, 0], ["Pb", "8c", 0.25, 0.25, 0.25], ["N", "4a", 0, 0, 0], ["F", "4b", 0.5, 0.5, 0.5]], "relaxed_in": "r²SCAN", "starting_structure": "a calculated one from the Alexandria database"}, "values": {"band_gap_eV": 0.64, "gap_type": "direct", "valence_top_at": "Γ", "conduction_bottom_at": "Γ", "least_direct_gap_eV": 0.64, "band_gap_with_spin_orbit_eV": 0.28, "least_direct_gap_with_spin_orbit_eV": 0.28}, "ground_state": {"method": "r²SCAN", "program": "dft", "energy_above_hull_meV_per_atom": 0, "band_gap_eV": 0.42, "band_gap_with_spin_orbit_eV": 0.09, "magnetic_order": "none"}, "notes_on_the_results": {"notes": ["In so narrow a gap the coupling may have inverted the bands, which this calculation doesn't check."]}, "run_times": {"this_property": ["HSE06 single point (10 atoms, 4×4×4 k-mesh): 10 s on 16 vCPUs (AMD EPYC).", "HSE06+SOC single point (10 atoms, 4×4×4 k-mesh): 79 s on 16 vCPUs (AMD EPYC).", "HSE06+SOC single point with band energies, 4 runs (10 atoms, 4×4×4 k-mesh, bands at 2 k-points): 50 to 53 s each on 32 vCPUs (AMD EPYC), summing to 3.4 min.", "Together these used 2.2 vCPU-hours."]}}